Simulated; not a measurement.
{"formula": "TiCrP", "space_group": "P-62m", "property": "optical response and colour of a metal", "method": {"name": "r²SCAN", "program": "dft", "known_error": "In our tests on 21 metals, its reflectance near 633 nm missed the measured one by 4 percentage points in the median, but by 19 to 28 in copper, TiN and AuAl₂, and in an earlier test by 38 in VN."}, "notes": ["The spectrum is that of independent particles, without local fields or spin–orbit coupling. The free electrons' damping isn't calculated, but taken as 0.1 eV. The transitions between bands are smeared by 0.1 eV, and their lifetimes, which would smooth peaks and dips, are left out.", "A reflectance is a flat surface's at normal incidence, and the colour is that of its mirror reflection in daylight. They and ε are means over polarisations. The film is free-standing and has that mean ε, and the sunlight is AM1.5G. The sphere is far smaller than the wavelength, and a value for a range is a mean over photon energy. The dip is the lowest clear local minimum from 390 to 750 nm, and its place is only rough.", "These are the figures of the magnetic order that is given, and can change much with that order. The plasma energy and colour can be far off if the moments are false.", "The lowest plasmon is taken as the first energy at which ε₁ rises through zero with an ε₂ under 2, or under 5 if that zero is sharp. The strongest peak of energy loss can lie far higher. Over 8 eV ε₁ often grazes zero, so the plasmon can be many eV wide, and another zero could have counted. Its energy hasn't been tested against measurement."], "caution": "The crystal's structure or ground state is in some doubt; see the notes after the results.", "structure": {"cell": {"a": 6.378, "c": 3.235}, "sites": [["Ti", "3f", 0.4048, 0, 0], ["Cr", "3g", 0.7466, 0, 0.5], ["P", "1a", 0, 0, 0], ["P", "2d", "1/3", "2/3", 0.5]], "relaxed_in": "r²SCAN", "starting_structure": "a measured one from the Crystallography Open Database"}, "values": {"unscreened_plasma_energy_of_free_electrons_eV": 2.04, "least_unscreened_plasma_energy_over_polarisations_eV": 1.82, "polarisation_of_plasmon_and_onset": "along c", "lowest_plasmon_eV": 21.88, "interband_onset_eV": null, "reflectance_percent": {"450 nm": 60, "550 nm": 56, "633 nm": 59, "650 nm": 59}, "permittivity_at_633_nm": {"ε1": 4.9, "ε2": 32}, "dip_in_reflectance": {"wavelength_nm": 550, "reflectance_percent": 56}, "interband_ε2": {"0.5 eV": 52, "0.75 eV": 26, "1 eV": 24, "1.25 eV": 29, "1.5 eV": 39, "2 eV": 31, "3 eV": 23, "5 eV": 6.7}, "colour_CIELAB": {"L*": 80, "a*": 2, "b*": -3, "C*": 3}, "sunlight_absorbed_by_an_opaque_piece_percent": 42, "daylight_through_a_10_nm_film_percent": 15, "width_of_hyperbolic_range_eV": 0.0, "absorption_of_a_small_sphere_in_water_um2_per_um3": {"400 to 700 nm": 9.4, "700 to 1350 nm": 2.7}, "mean_interband_ε2_from_800_to_2500_nm": 31}, "ground_state": {"method": "r²SCAN", "program": "dft", "energy_above_hull_meV_per_atom": 0, "magnetic_order": "ferromagnetic"}, "notes_on_the_results": {"notes": ["The free electrons' plasma energy is 2.04 eV (1.8 across c and 2.4 along c). The plasmon is given for light polarised along c, where the crystal conducts best. That polarisation's ε₁ first rises through zero at 0.73 eV, but with an ε₂ of 22 that is too damped to count as a plasmon. The lowest zero that is sharp, or has little loss, is the plasmon at 21.88 eV.", "Up to 8 eV, the mean ε₂ of the transitions between bands has local peaks of 40 at 1.6 eV and 13 at 5.9 eV. For light polarised along c, the ε₂ of the transitions between bands is already over 1 at 0.3 eV, the lowest energy that is looked at, so no onset is given. A clear window, in which it stays under 1 just above the plasmon, is looked for only where the plasmon lies under 5 eV.", "At 633 nm, depending on the polarisation, it reflects 61% across c and 55% along c, a contrast of 6 points.", "Between 0.5 and 5 eV, a small sphere of it in water absorbs with its most prominent peak at 4.92 eV, where its cross-section for each volume is 57 μm² per μm³ and ε is 0.19 + 7.0i for the polarisation that absorbs most. The sphere's plasmon needs ε₁ near −3.5 and a small ε₂.", "From 2.46 eV to 2.93 eV, ε₁ is negative for one polarisation and positive for another, and that is the widest of several such stretches. But to count as hyperbolic it has to be larger in size than ε₂ in both, and no such range is 0.05 eV wide. Within that stretch it comes nearest at 2.57 eV, where ε is −4.1 + 28i across c and 4.3 + 32i along c.", "The remaining notes are on the crystal's structure and ground state.", "Learned potentials relaxed some other structures of this formula and put them higher, and DFT didn't calculate them, so one may still be lower.", "DFT often gives a metal weak moments that the real one lacks, so this one's may not be real."]}, "run_times": {"this_property": ["r²SCAN single point with independent-particle optics (9 atoms, 1,024 k-points, 67 empty bands, spin-polarised): 23 min on 4 vCPUs (Intel Xeon)."]}}